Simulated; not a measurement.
{"formula": "KNa4BiO5", "space_group": "C2/m", "property": "spin–orbit splittings at the band edges", "method": {"name": "r²SCAN with spin–orbit coupling", "program": "dft", "known_error": "In our tests on 11 semiconductors with no atom heavier than tellurium, r²SCAN's split-off energies were typically 5% under the measured ones (in Carrier and Wei, arXiv:cond-mat/0403409), while its gaps are usually too narrow, and its spin splittings have had only one test against measurement (Sakano et al., arXiv:1205.3005)."}, "notes": ["The bands, and so the gap, were made self-consistent with spin–orbit coupling, with no atom moved.", "The crystal has an inversion, which with time reversal keeps every level twofold, so no band's spins are split.", "Coordinates of k are in the reciprocal axes of the conventional cell.", "The remaining notes are on the crystal's structure and ground state.", "The gap in r²SCAN is typically 20 to 30% too narrow, by our tests."], "values": {"r²SCAN_gap_without_the_coupling_eV": 1.31, "r²SCAN_gap_with_the_coupling_eV": 1.33, "valence_top_at": "zone-boundary point k = (1, 0, −0.5)", "conduction_bottom_at": "Γ", "valence_spin_splitting_meV": 0, "valence_spin_splitting_coefficient_α_eV_Å": 0, "conduction_spin_splitting_meV": 0, "conduction_spin_splitting_coefficient_α_eV_Å": 0}, "structure": {"cell": {"a": 10.932, "b": 4.513, "c": 7.228, "beta": 106.86}, "sites": [["K", "2a", 0, 0, 0], ["Na", "4i", 0.3138, 0, 0.222], ["Na", "4i", 0.3179, 0, 0.628], ["Bi", "2c", 0, 0, 0.5], ["O", "2d", 0, 0.5, 0.5], ["O", "4i", 0.1405, 0, 0.3538], ["O", "4i", 0.1471, 0, 0.7675]], "relaxed_in": "r²SCAN", "starting_structure": "a calculated one, made by putting other elements into a structure from the Materials Project or the Crystallography Open Database and relaxing it with the learned potential PET-OMat"}, "ground_state": {"method": "r²SCAN", "program": "dft", "energy_above_hull_meV_per_atom": 36, "magnetic_order": "none"}, "notes_on_the_results": {"notes": ["Without the coupling, neither edge is a threefold level that lies clear of the other bands, so no split-off energy is given."]}, "run_times": {"this_property": ["r²SCAN+SOC single point with band energies (11 atoms, 50 k-points, with a search for the band edges over many further k-points): 10 s on 16 vCPUs (Intel Xeon)."]}}